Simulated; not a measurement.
{"formula": "Sr9Cu2Zn4O14", "space_group": "C2/m", "property": "large polarons", "method": {"name": "r²SCAN, by Fröhlich's model and Feynman's solution of it, from the band masses, the Born charges and the vibrations at Γ", "program": "dft", "known_error": "In our tests on six simple semiconductors and halides, the electrons' coupling lay within 20% of the value that follows from measurements in five (listed by Devreese, arXiv:cond-mat/0004497) and was half of it in CuCl (whose measured phonon we took from memory), and holes, edges of d or f bands and compounds of Pb, Bi or Po weren't tested."}, "notes": ["Masses are in electron masses, at the polar phonons' energy from each band edge, and α is the Fröhlich coupling. The model leaves out short-range forces, which can trap a carrier whatever its α.", "Here k is in the reciprocal vectors of the cell that is given.", "The remaining notes are on the crystal's structure and ground state.", "r²SCAN binds monovalent Cu in oxides too weakly against divalent Cu and the metal, by about 0.1 eV for each Cu atom in our test against measurement. So it makes Cu₂O unstable against CuO and Cu, though the real one is stable.", "r²SCAN puts Cu's and Ag's filled d levels too high, so such a compound's gap is typically 0.8 to 1.5 eV too narrow, and can close."], "caution": "Some of these results are doubtful; see the notes after them.", "structure": {"cell": {"a": 22.109, "b": 3.614, "c": 11.298, "beta": 98.62}, "sites": [["Sr", "2a", 0, 0, 0], ["Sr", "4i", 0.0096, 0, 0.3087], ["Sr", "4i", 0.1866, 0, 0.3977], ["Sr", "4i", 0.1862, 0, 0.7251], ["Sr", "4i", 0.1934, 0, 0.0703], ["Cu", "4i", 0.3933, 0, 0.1238], ["Zn", "4i", 0.3899, 0, 0.7972], ["Zn", "4i", 0.3975, 0, 0.4616], ["O", "4i", 0.0811, 0, 0.5906], ["O", "4i", 0.0936, 0, 0.1437], ["O", "4i", 0.2974, 0, 0.7689], ["O", "4i", 0.3033, 0, 0.4297], ["O", "4i", 0.3095, 0, 0.0986], ["O", "4i", 0.4114, 0, 0.6355], ["O", "4i", 0.4748, 0, 0.1497]], "relaxed_in": "r²SCAN", "starting_structure": "a measured one from the Crystallography Open Database"}, "values": {"electron_frohlich_coupling": 2.3, "electron_polaron_binding_meV": 119, "electron_polaron_mass_m_e": 0.91, "hole_frohlich_coupling": 11.0, "hole_polaron_binding_meV": null, "hole_polaron_mass_m_e": null, "mean_longitudinal_polar_phonon_meV": 50}, "ground_state": {"method": "r²SCAN", "program": "dft", "energy_above_hull_meV_per_atom": 2, "magnetic_order": "none"}, "notes_on_the_results": {"notes": ["ε∞ is 3.92 and ε₀ is 12.5, and 1/ε∞ − 1/ε₀, as a mean over directions, is 0.175. The longitudinal polar modes that screen most lie between 26 and 79 meV. One mean stands for them only roughly.", "Electrons, at Γ: the conductivity mass is 0.54, and α uses ⟨√m⟩² = 0.60. Summed over the polar modes, α is 2.30, and with a mean phonon of 50 meV the length √(ħ/2mω) is 11.2 Å. The polaron is bound by 119 meV, and its mass is 0.91. With the band's anisotropy, the coupling is taken to add to the polaron's mass as α = 2.57 would in a round band. By direction and band, the masses run from about 0.36 to 1.7 or more, so one mass stands for them only roughly.", "Holes, at Γ: the conductivity mass is 9.0, and α uses ⟨√m⟩² = 14. Summed over the polar modes, α is 11.01, and with a mean phonon of 50 meV the length √(ħ/2mω) is 2.3 Å. The polaron is bound by 792 meV, and its mass is 6300. With the band's anisotropy, the coupling is taken to add to the polaron's mass as α = 14.59 would in a round band. By direction and band, the masses run from about 5.0 to 130 or more, so one mass stands for them only roughly. The polaron's binding and mass count as no value, since so strongly coupled a carrier may well trap itself and hop, which a large polaron's model doesn't describe. Another valley at the zone-boundary point k = (0.5, 0.5, −0.5), 0.09 eV further from the gap, is left out."]}, "run_times": {"this_property": ["r²SCAN DFPT Γ-point phonons, permittivity and Born charges with their ground state (29 atoms, 40 k-points, further k-points of its own for the field's response): 3.1 min on 16 vCPUs (AMD EPYC).", "r²SCAN single point with band energies, 4 runs (29 atoms, 40 k-points): from 12 s (bands at 22 k-points) to 36 s (bands at 105 k-points) on 16 vCPUs (AMD EPYC), summing to 75 s.", "Together these used 70 vCPU-minutes."]}}